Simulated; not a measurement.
{"formula": "Sc8As3P3S", "space_group": "R-3m", "property": "plasma frequency and Fermi velocity", "method": {"name": "r²SCAN", "program": "The DFT code and BoltzTraP2 26.3.1", "known_error": "In our tests on 28 metals, its plasma frequencies missed the measured ones by 13% in the median and were mostly too high, most of all in the magnets Fe and FeSn, at 1.7 and 2.6 times the measured."}, "notes": ["BoltzTraP2 interpolated the bands from 189 irreducible k-points. The sums over the Fermi surface are at 300 K, without spin–orbit coupling. The plasma frequency is Drude's, unscreened. All electrons are taken to have one mean free path λ, which isn't calculated. Correlations that make electrons heavier are left out."], "values": {"plasma_frequency_eV": 2.38, "rms_fermi_velocity_1e5_m_per_s": 3.59, "resistivity_times_mean_free_path_1e-16_ohm_m2": 34.1, "lowest_plasma_frequency_eV": 2.24, "highest_plasma_frequency_eV": 2.45, "resistivity_times_mean_free_path_along_best_axis_1e-16_ohm_m2": 32.0, "resistivity_times_mean_free_path_along_worst_axis_1e-16_ohm_m2": 39.3}, "structure": {"cell": {"a": 7.528, "c": 18.535}, "sites": [["Sc", "6c", 0, 0, 0.2527], ["Sc", "18h", 0.1664, 0.8336, 0.5862], ["As", "9d", 0.5, 0, 0.5], ["P", "9e", 0.5, 0, 0], ["S", "3a", 0, 0, 0]], "relaxed_in": "r²SCAN", "starting_structure": "a calculated one from the Alexandria database"}, "ground_state": {"method": "r²SCAN", "program": "dft", "energy_above_hull_meV_per_atom": 50, "magnetic_order": "none"}, "notes_on_the_results": {"notes": ["The plasma frequency is 2.45 eV in the ab plane and 2.24 along c, with a root mean square of 2.38. On their own k-mesh, these sums have 0.34 states per eV and atom at the Fermi level.", "The resistivity times λ is 32.0 × 10⁻¹⁶ Ω m² in the ab plane and 39.3 along c, with a harmonic mean of 34.1."]}, "run_times": {"this_property": ["r²SCAN single point with band energies, 5 runs (15 atoms, 196 k-points): from 9 s (bands at 32 k-points) to 37 s (bands at 320 k-points) on 16 vCPUs (AMD EPYC), summing to 1.9 min.", "BoltzTraP2, band interpolation and Boltzmann transport, 3 runs (15 atoms, 4 bands): from 3 s (32 irreducible k-points) to 4 s (189 irreducible k-points) on 4 vCPUs (AMD EPYC), summing to 10 s.", "Together these used 32 vCPU-minutes."]}}